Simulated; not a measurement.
{"material": "amorphous SiO₂/largely crystalline HfO₂ with an oxide layer of 75% Ba and 25% Dy", "family": "dipole layers between amorphous silica and largely crystalline hafnia", "design": {"dopant": "Ba", "codopant": "Dy", "share": 25}, "added_cations_1e14_per_cm2": {"Ba": 5.44, "Dy": 1.81}, "method": "Learned potentials made this structure. NEP89 quenched the two films, and PET-MAD relaxed them, and then, with every mass set to 25 u, melted the middle of the stack at 5000 K, held it at 3200 K for 4.5 ps, cooled it to 1400 K in 9 ps and then to 100 K, and relaxed it. r²SCAN in our DFT code at 500 eV (PAW, Γ point, dipole correction) then relaxed it for up to 12 steps, towards 0.12 eV/Å. Atoms tagged 0 stayed where the potentials put them, and those tagged 2 moved as one body. The undoped stacks' and crystalline oxides' values were calculated beforehand in our DFT code, with the same PAW files. A threshold shift is the vacuum step of a blank, which is the same stack with a layer of HfO₂, less this stack's. The learned potential is poor for open 4f shells, so it melted Y in place of Dy, and only the DFT relaxation tells the two apart. There Dy is trivalent, with its 4f electrons held in the core, so their levels are left out of the gap.", "check_against_measurements": "This method missed its check: for six elements, differences between mean shifts were 0.32 V off, where 0.25 was allowed and predicting no change gives 0.44. That supports a large change's direction, and not its size. The other quantities are unchecked. No measured shift was compared for Ba. Measured with Dy alone, in other stacks: about −0.25 V from a 1 nm cap, of which an unknown share reached the interface (Van Elshocht et al., Journal of Vacuum Science and Technology B 27, 209, 2009).", "limits": "There is no silicon channel, gate metal or fixed charge, and the layer was put at the interface by hand. The potentials have no explicit long-range electrostatics. PET-MAD's energies favour large dipoles more than r²SCAN's do, so it probably exaggerates differences between layers. The slab's free faces can set its gap. The melt's height is fixed by an assumed volume for each oxide, which the added thickness mostly repeats.", "note": "This is one small glass. Its step scatters from glass to glass by 0.6 to 1.2 V, depending on the layer, so only the mean of many is a prediction. A state's shares are as our DFT code divides it among the atoms, and another division would give other shares.", "caution": "Some of these results are doubtful; see the notes after them.", "zero_of_the_shifts": "The blank only adds HfO₂ to HfO₂, which should shift nothing, yet its vacuum step lies 0.26 ± 0.05 V from that of the stack with no layer, for an unknown cause. So the zero of these shifts is unsure by about that much, and those from the blank were mostly more negative than the measured ones.", "threshold_shift_of_all_cells_V": {"mean": -1.202, "standard_error": 0.08, "cells": 128, "mean_from_the_stack_with_no_layer": -0.937}, "r2SCAN": {"vacuum_step_hafnia_less_silica_eV": -0.412, "slab_gap_eV": 3.977, "highest_filled_state_shares": {"O": 0.95, "Si": 0.01, "Hf": 0.02, "Ba": 0.0, "Dy": 0.01}, "lowest_empty_state_shares": {"O": 0.46, "Si": 0.01, "Hf": 0.5, "Ba": 0.02, "Dy": 0.0}, "threshold_shift_V": -0.69, "largest_force_left_eV_per_angstrom": 0.328, "dopants": {"Ba": {"effective_coordination_number": 5.76, "oxygen_bond_angstrom": 2.731, "share_of_its_oxygens_on_Si": 0.62, "share_of_its_oxygens_on_Hf": 0.42}, "Dy": {"effective_coordination_number": 4.68, "oxygen_bond_angstrom": 2.251, "share_of_its_oxygens_on_Si": 0.55, "share_of_its_oxygens_on_Hf": 0.55}}, "Si_O_Si_bridges": 40, "oxygens_on_one_Si": 16, "O_O_bonds": 0}, "structure_from_the_learned_potentials": {"cell_angstrom": [10.5, 10.5, 29.0], "elements": "O Si O Si O O Si Si O Si O Si O O O O Si O O O O Si Si O O O Si O O O O O Si O O O O Si O O O O Si O O Si Si Si O O O Si O O Si O O O O O O Si Si O O O O O Si Si Si Si O O O O O Hf O Hf O Hf O O O O Hf O O O Hf O O O Hf Hf O O O O O Hf O O O Hf O O O O O Hf Hf Hf Hf Hf Hf O O Hf O O O O Hf Hf O Hf O O Hf O Hf O O O O Hf Hf Hf O O O O O Ba Ba Dy Ba Ba O O Ba O Ba Dy O O O O O", "tags": "11000111100000111010100001100110101010001001010000001100100111111111110012121112111122121221121111122122122212211212212221221212222211112212121111111111111111111", "positions_angstrom": [[9.902, 1.63, 15.447], [5.54, 4.115, 14.69], [5.775, 4.204, 5.305], [0.482, 7.724, 5.948], [7.397, 4.171, 7.315], [2.664, 3.722, 9.739], [5.759, 0.923, 9.756], [9.266, 7.423, 13.226], [3.919, 4.094, 14.43], [7.151, 4.893, 5.868], [1.87, 5.605, 8.183], [2.647, 4.184, 8.194], [4.549, 8.046, 6.206], [10.038, 4.964, 7.179], [6.637, 2.292, 9.308], [6.665, 5.376, 10.641], [6.118, 6.672, 9.757], [0.224, 9.252, 5.404], [7.39, 7.728, 9.598], [6.677, 8.81, 7.319], [5.496, 1.226, 11.287], [1.114, 0.074, 5.856], [10.056, 5.0, 5.548], [2.691, 8.866, 8.109], [0.391, 0.531, 7.224], [4.789, 7.23, 15.47], [6.137, 6.699, 16.185], [0.072, 7.45, 7.524], [1.223, 1.496, 5.075], [10.481, 6.226, 9.787], [0.32, 0.769, 11.879], [8.544, 4.627, 5.044], [3.179, 10.008, 9.237], [0.797, 4.043, 5.068], [10.382, 2.467, 17.961], [3.434, 2.932, 5.359], [6.91, 10.248, 9.612], [5.918, 7.465, 6.837], [4.088, 4.281, 7.458], [10.306, 6.548, 5.066], [3.639, 9.328, 10.605], [8.363, 1.619, 7.409], [0.286, 5.98, 8.204], [1.566, 3.154, 15.992], [2.669, 10.062, 5.91], [7.443, 5.021, 12.146], [9.507, 0.617, 8.032], [7.537, 9.067, 8.664], [5.611, 6.534, 8.129], [2.092, 7.518, 5.896], [8.942, 9.605, 8.137], [4.738, 3.371, 6.262], [6.244, 4.635, 13.253], [9.883, 0.984, 9.586], [7.131, 2.637, 7.799], [1.788, 3.089, 7.321], [0.344, 8.963, 10.335], [5.706, 2.26, 7.032], [6.842, 6.506, 5.9], [8.143, 6.357, 12.681], [4.454, 0.476, 8.851], [0.551, 0.087, 10.465], [3.648, 7.952, 11.453], [4.874, 7.116, 10.712], [9.437, 4.135, 16.36], [2.268, 7.163, 10.96], [10.108, 7.113, 14.582], [1.915, 0.447, 9.649], [10.49, 2.864, 16.311], [0.674, 7.42, 10.786], [1.808, 2.898, 5.684], [3.081, 8.616, 6.544], [9.005, 2.676, 20.109], [2.036, 8.921, 23.952], [5.555, 5.31, 20.267], [5.536, 8.919, 23.948], [3.976, 5.174, 18.297], [0.332, 6.575, 19.782], [3.536, 10.346, 18.63], [3.787, 2.522, 23.514], [2.003, 7.932, 19.945], [3.96, 1.533, 19.676], [9.071, 0.148, 20.256], [8.836, 7.785, 19.592], [3.789, 3.991, 22.123], [7.288, 3.99, 22.132], [5.61, 4.006, 18.502], [2.045, 6.478, 23.897], [0.32, 7.852, 18.016], [0.286, 3.994, 22.136], [7.286, 2.517, 23.519], [0.014, 5.391, 18.221], [5.528, 0.144, 20.203], [9.036, 6.477, 23.904], [3.741, 6.547, 19.781], [0.183, 1.536, 19.775], [4.335, 2.448, 17.833], [7.503, 6.82, 15.403], [2.009, 5.431, 20.314], [2.04, 3.67, 23.944], [7.29, 1.265, 21.933], [3.918, 9.071, 15.045], [3.794, 6.52, 21.938], [0.279, 1.268, 21.938], [3.135, 0.386, 14.639], [5.539, 5.109, 22.42], [0.284, 9.24, 22.138], [7.289, 6.518, 21.942], [5.82, 4.98, 16.095], [3.785, 9.239, 22.132], [9.034, 3.669, 23.952], [9.018, 4.029, 18.569], [2.073, 8.941, 18.181], [3.788, 7.771, 23.525], [9.287, 9.372, 18.48], [0.286, 7.773, 23.532], [9.036, 5.11, 22.428], [0.595, 10.387, 18.636], [5.538, 1.226, 23.884], [7.286, 7.77, 23.528], [3.785, 1.265, 21.932], [5.542, 7.885, 20.032], [7.288, 9.237, 22.134], [5.538, 6.475, 23.898], [5.364, 9.214, 18.439], [0.285, 2.522, 23.522], [7.328, 2.627, 18.134], [5.537, 10.353, 22.415], [0.288, 6.52, 21.946], [9.034, 8.921, 23.956], [2.035, 10.357, 22.421], [5.534, 3.668, 23.945], [7.156, 6.657, 19.785], [9.058, 9.152, 16.573], [3.772, 7.817, 18.146], [9.041, 5.35, 20.323], [2.034, 1.23, 23.889], [9.035, 10.357, 22.422], [7.293, 1.386, 19.8], [2.039, 5.11, 22.422], [2.075, 1.938, 20.048], [9.032, 1.227, 23.895], [7.361, 5.206, 18.338], [5.619, 2.705, 20.069], [7.297, 10.262, 18.436], [8.022, 0.67, 12.132], [4.39, 3.495, 11.593], [9.32, 6.71, 16.477], [2.613, 5.724, 16.21], [0.43, 9.956, 14.635], [5.182, 9.832, 16.409], [5.823, 2.552, 14.964], [0.132, 3.439, 10.852], [3.736, 8.244, 13.018], [7.438, 0.9, 16.116], [3.55, 2.149, 15.735], [8.382, 3.752, 11.877], [2.283, 8.643, 16.092], [6.39, 7.43, 17.667], [10.499, 7.097, 12.166], [8.815, 8.967, 13.101]]}, "structure_after_r2SCAN": {"cell_angstrom": [10.5, 10.5, 29.0], "elements": "O Si O Si O O Si Si O Si O Si O O O O Si O O O O Si Si O O O Si O O O O O Si O O O O Si O O O O Si O O Si Si Si O O O Si O O Si O O O O O O Si Si O O O O O Si Si Si Si O O O O O Hf O Hf O Hf O O O O Hf O O O Hf O O O Hf Hf O O O O O Hf O O O Hf O O O O O Hf Hf Hf Hf Hf Hf O O Hf O O O O Hf Hf O Hf O O Hf O Hf O O O O Hf Hf Hf O O O O O Ba Ba Dy Ba Ba O O Ba O Ba Dy O O O O O", "tags": "11000111100000111010100001100110101010001001010000001100100111111111110012121112111122121221121111122122122212211212212221221212222211112212121111111111111111111", "positions_angstrom": [[9.624, 1.694, 14.52], [5.443, 4.027, 14.233], [5.775, 4.204, 5.305], [0.482, 7.724, 5.948], [7.397, 4.171, 7.315], [2.654, 3.714, 9.719], [5.761, 0.9, 9.734], [9.342, 7.34, 12.986], [3.836, 4.082, 13.851], [7.151, 4.893, 5.868], [1.87, 5.605, 8.183], [2.647, 4.184, 8.194], [4.549, 8.046, 6.206], [10.038, 4.964, 7.179], [6.633, 2.296, 9.308], [6.831, 5.254, 10.407], [6.207, 6.604, 9.695], [0.224, 9.252, 5.404], [7.41, 7.722, 9.58], [6.677, 8.81, 7.319], [5.493, 1.194, 11.258], [1.114, 0.074, 5.856], [10.056, 5.0, 5.548], [2.691, 8.866, 8.109], [0.391, 0.531, 7.224], [4.6, 7.09, 15.021], [5.981, 6.583, 15.662], [0.072, 7.45, 7.524], [1.223, 1.496, 5.075], [10.442, 6.298, 9.752], [0.431, 0.759, 11.858], [8.544, 4.627, 5.044], [3.264, 10.011, 9.178], [0.797, 4.043, 5.068], [10.227, 2.242, 17.175], [3.434, 2.932, 5.359], [6.915, 10.248, 9.583], [5.918, 7.465, 6.837], [4.088, 4.281, 7.458], [10.306, 6.548, 5.066], [3.948, 9.213, 10.38], [8.363, 1.619, 7.409], [0.286, 5.98, 8.204], [1.244, 3.178, 15.058], [2.669, 10.062, 5.91], [7.588, 4.899, 11.9], [9.507, 0.617, 8.032], [7.537, 9.067, 8.664], [5.611, 6.534, 8.129], [2.092, 7.518, 5.896], [8.942, 9.605, 8.137], [4.738, 3.371, 6.262], [6.324, 4.577, 12.946], [9.92, 0.961, 9.57], [7.131, 2.637, 7.799], [1.788, 3.089, 7.321], [0.402, 9.008, 10.262], [5.706, 2.26, 7.032], [6.842, 6.506, 5.9], [8.346, 6.244, 12.3], [4.49, 0.524, 8.758], [0.617, 0.131, 10.408], [3.717, 7.848, 11.201], [4.954, 6.883, 10.704], [9.166, 4.037, 15.743], [2.339, 7.168, 10.641], [10.073, 6.874, 14.369], [2.041, 0.429, 9.688], [10.214, 2.791, 15.574], [0.74, 7.453, 10.641], [1.808, 2.898, 5.684], [3.081, 8.616, 6.544], [8.916, 2.496, 19.452], [1.929, 8.688, 23.33], [5.435, 5.107, 19.633], [5.429, 8.686, 23.326], [3.84, 5.01, 17.666], [0.233, 6.341, 19.188], [3.408, 10.182, 18.125], [3.68, 2.289, 22.892], [1.892, 7.724, 19.424], [3.827, 1.385, 19.104], [8.978, -0.015, 19.656], [8.7, 7.571, 18.961], [3.682, 3.758, 21.501], [7.181, 3.757, 21.51], [5.481, 3.845, 17.888], [1.938, 6.245, 23.274], [0.216, 7.682, 17.492], [0.179, 3.761, 21.514], [7.179, 2.284, 22.897], [-0.085, 5.187, 17.59], [5.423, -0.026, 19.612], [8.929, 6.244, 23.282], [3.627, 6.341, 19.187], [0.09, 1.392, 19.149], [4.164, 2.303, 17.254], [7.316, 6.732, 14.829], [1.899, 5.206, 19.682], [1.933, 3.437, 23.322], [7.183, 1.032, 21.31], [3.821, 9.007, 14.652], [3.688, 6.287, 21.316], [0.172, 1.035, 21.316], [3.035, 0.323, 14.272], [5.432, 4.876, 21.798], [0.177, 9.007, 21.516], [7.182, 6.285, 21.319], [5.698, 4.866, 15.634], [3.678, 9.006, 21.509], [8.927, 3.436, 23.33], [8.882, 3.844, 17.928], [1.965, 8.779, 17.703], [3.681, 7.538, 22.903], [9.183, 9.215, 17.964], [0.179, 7.54, 22.91], [8.929, 4.877, 21.806], [0.507, 10.237, 18.056], [5.431, 0.993, 23.262], [7.18, 7.537, 22.906], [3.678, 1.032, 21.31], [5.44, 7.7, 19.507], [7.182, 9.004, 21.512], [5.431, 6.242, 23.276], [5.261, 9.052, 17.951], [0.178, 2.289, 22.9], [7.191, 2.454, 17.517], [5.43, 10.12, 21.793], [0.181, 6.287, 21.324], [8.927, 8.688, 23.334], [1.928, 10.124, 21.799], [5.427, 3.435, 23.323], [7.027, 6.464, 19.212], [8.933, 9.047, 16.064], [3.672, 7.662, 17.623], [8.949, 5.137, 19.695], [1.928, 0.997, 23.267], [8.928, 10.124, 21.8], [7.174, 1.223, 19.199], [1.932, 4.877, 21.8], [1.948, 1.876, 19.412], [8.926, 0.994, 23.273], [7.265, 5.049, 17.73], [5.504, 2.526, 19.455], [7.199, 10.099, 17.888], [8.127, 0.858, 11.966], [4.535, 3.587, 11.16], [9.022, 6.59, 16.124], [2.326, 5.764, 15.659], [0.361, 9.869, 14.281], [5.153, 9.673, 15.95], [5.606, 2.453, 14.542], [0.488, 3.391, 12.202], [3.66, 8.195, 12.745], [7.264, 0.668, 15.543], [3.39, 2.161, 15.189], [8.512, 3.598, 11.771], [2.178, 8.535, 15.638], [6.31, 7.271, 17.147], [10.75, 7.169, 12.114], [8.86, 8.866, 12.882]]}, "notes_on_the_results": {"known_limit": "Where our DFT code holds a lanthanide's 4f shell in the core, it uses pslibrary's PAW files with an added f projector. That projector was set by agreement with VASP, so a repeat in VASP isn't wholly independent. "}, "run_times": ["melt and quench of 2 cells with the learned potential PET-MAD, 64 runs (161 atoms): 2,192 to 5,043 s each on 4 vCPUs (AMD EPYC, Intel Xeon).", "r²SCAN relaxation in our DFT code, 128 runs (161 atoms): 113 to 1,314 s each on 16 vCPUs (AMD EPYC, Intel Xeon).", "HSE06 single point in our DFT code, 4 runs (161 atoms): 537 to 1,134 s each on 16 vCPUs (AMD EPYC, Intel Xeon)."]}